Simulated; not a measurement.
{"material": "amorphous Ta₀.₈Ba₀.₂O₂.₂ on SiGe₃", "family": "amorphous insulators on silicon, germanium and other cubic channels", "design": {"channel": "SiGe3", "host": "Ta", "guest": "Ba", "share": 0.2, "nitrogen": 0}, "what": "one periodic stack of amorphous Ta₀.₈Ba₀.₂O₂.₂ and SiGe₃(001), with two interfaces", "formula": "Ba7Ta28Ge64O93Si24", "method": "A stack is periodic, with two abrupt interfaces on SiGe₃(001), and has no native oxide, interlayer, hydrogen or fixed charge. The insulator has just enough extra anions to take the electrons of the faces' cut bonds. The channel is an unstrained, ordered cell of eight atoms, and not a random alloy. The insulator was melted and quenched between the faces by the learned potential PET-MAD, with every mass set to 25 u, under restraints that keep the channel whole, its back bonds free of anions, the anions apart and the film unpolarised. Then r²SCAN relaxed it for up to about eight steps at one k-point, with the channel's inner planes held, and lined up the two sides by the potentials at their atoms. The insulator's edges are medians over 6 cells of the glass alone, which PET-MAD quenched and r²SCAN relaxed. They are from PBE0 with 1/ε∞ of exact exchange, in one snapshot of PET-MAD's zero-point and 300 K vibrations. The channel's edges are HSE06's at r²SCAN's lattice, with the valence edge raised as spin–orbit coupling raises r²SCAN's. The code is our DFT code, but for the channel's lattice and spin–orbit shift and the glass's ε∞, which are VASP's.", "check_against_measurements": {"summary": "This method failed its check, against internal photoemission from one group on 12 channels and photoemission from seven groups on silicon. Between channels, a change in the insulator's conduction edge over the channel's valence edge was 0.68 eV off (root mean square), where 0.5 was allowed and predicting no change gives 0.70. A change of insulator was 0.69 eV off for electrons, against 0.64, and 0.87 for holes, against 0.92. Without silica, both were about twice as far off as predicting no change. Against internal photoemission, the conduction edges of insulators other than silica lay 0.5 eV too low on silicon, on average, and 0.5 eV too high on germanium. Barriers for holes were 0.7 eV too high on average, and Al₂O₃'s and HfO₂'s on silicon 0.9 to 2.3 eV too high. Nine of the alloy channels weren't compared, SiGe among them. The channel's gap, which the barrier for electrons subtracts, is unchecked, as are the density, the permittivity and the bonds.", "properties": {}}, "caveats": ["The potential feels no long-range field, and it sets where the ions near the interface end up, and so the interface's dipole. Melting eight pairs again in r²SCAN moved their mean barriers by up to 0.7 eV, and the standard errors leave that out.", "A stack has a gap if r²SCAN gives it over 0.3 eV at its one k-point. The others are averaged in, and the mean is unsound if they are the majority.", "By our own rule, a cell is partly crystallised if its cations' strongest Bragg peak is over half a perfect crystal's. Glassy ones have 0.15 to 0.4 of it, and some lie between.", "The hybrid's gaps of these glasses can miss those of real films by about 2 eV either way. Silica's is 9.9 eV against a measured 8.9 (Afanas'ev and Stesmans, 2000)."], "this_stack": {"electron_barrier_ev": 1.19, "hole_barrier_ev": 3.695, "r2scan_gap_at_one_k_point_ev": 1.093}, "mean_of_all_stacks": {"electron_barrier_ev": 1.442, "hole_barrier_ev": 3.443, "percent_with_a_gap": 100.0}, "partly_crystallised": false, "strongest_bragg_peak_of_the_cations": 0.25, "mean_atom_of_the_channel_faces": {"bonds_to_insulator_anions": 2.062, "bonds_to_insulator_cations": 0.0, "bonds_along_the_face": 0.0, "share_with_under_four_bonds": 0.0}, "largest_force_left_ev_angstrom": 0.524, "quench_ps": 14.1, "structure_from_learned_potential": {"lattice_angstrom": [[11.229, 0.0, 0.0], [0.0, 11.229, 0.0], [0.0, 0.0, 32.929]], "sites_fractional": [["Ge", 0.9822, 0.9829, 0.4207], ["Ge", 0.2692, 0.2584, 0.4283], ["Ge", 0.0303, 0.5343, 0.4253], ["Ge", 0.2216, 0.7614, 0.426], ["Ge", 0.5275, 0.0153, 0.4249], ["Ge", 0.7294, 0.2275, 0.4202], ["Ge", 0.466, 0.4858, 0.4235], ["Ge", 0.7732, 0.7776, 0.4281], ["Ge", 0.3787, 0.1225, 0.3834], ["Ge", 0.3607, 0.6339, 0.3841], ["Ge", 0.8686, 0.1195, 0.3791], ["Ge", 0.8728, 0.6268, 0.3848], ["Si", 0.1321, 0.3788, 0.3861], ["Si", 0.1181, 0.8794, 0.3774], ["Si", 0.6207, 0.381, 0.3846], ["Si", 0.6344, 0.8794, 0.3823], ["Si", 0.2509, 0.0017, 0.3412], ["Si", 0.2472, 0.5005, 0.3415], ["Si", 0.7487, 0.9965, 0.3384], ["Si", 0.748, 0.4999, 0.3431], ["Ge", 0.0033, 0.2543, 0.3432], ["Ge", 0.9967, 0.7476, 0.3397], ["Ge", 0.5015, 0.253, 0.3414], ["Ge", 0.5019, 0.7518, 0.3433], ["Ge", 0.1264, 0.1236, 0.2984], ["Ge", 0.3736, 0.3764, 0.2984], ["Ge", 0.1264, 0.6236, 0.2984], ["Ge", 0.3736, 0.8764, 0.2984], ["Ge", 0.6264, 0.1236, 0.2984], ["Ge", 0.8736, 0.3764, 0.2984], ["Ge", 0.6264, 0.6236, 0.2984], ["Ge", 0.8736, 0.8764, 0.2984], ["Ge", 0.0014, 0.9986, 0.2548], ["Ge", 0.2486, 0.2514, 0.2548], ["Ge", 0.0014, 0.4986, 0.2548], ["Ge", 0.2486, 0.7514, 0.2548], ["Ge", 0.5014, 0.9986, 0.2548], ["Ge", 0.7486, 0.2514, 0.2548], ["Ge", 0.5014, 0.4986, 0.2548], ["Ge", 0.7486, 0.7514, 0.2548], ["Ge", 0.3736, 0.1236, 0.2122], ["Ge", 0.3736, 0.6236, 0.2122], ["Ge", 0.8736, 0.1236, 0.2122], ["Ge", 0.8736, 0.6236, 0.2122], ["Si", 0.1264, 0.3764, 0.2122], ["Si", 0.1264, 0.8764, 0.2122], ["Si", 0.6264, 0.3764, 0.2122], ["Si", 0.6264, 0.8764, 0.2122], ["Si", 0.2486, 0.9986, 0.1705], ["Si", 0.2486, 0.4986, 0.1705], ["Si", 0.7486, 0.9986, 0.1705], ["Si", 0.7486, 0.4986, 0.1705], ["Ge", 0.0014, 0.2514, 0.1705], ["Ge", 0.0014, 0.7514, 0.1705], ["Ge", 0.5014, 0.2514, 0.1705], ["Ge", 0.5014, 0.7514, 0.1705], ["Ge", 0.1264, 0.1236, 0.1279], ["Ge", 0.3736, 0.3764, 0.1279], ["Ge", 0.1264, 0.6236, 0.1279], ["Ge", 0.3736, 0.8764, 0.1279], ["Ge", 0.6264, 0.1236, 0.1279], ["Ge", 0.8736, 0.3764, 0.1279], ["Ge", 0.6264, 0.6236, 0.1279], ["Ge", 0.8736, 0.8764, 0.1279], ["Ge", 0.9926, 0.0079, 0.086], ["Ge", 0.2472, 0.2521, 0.0822], ["Ge", 0.0033, 0.4944, 0.0825], ["Ge", 0.2555, 0.7415, 0.0866], ["Ge", 0.5069, 0.9976, 0.0828], ["Ge", 0.7496, 0.2503, 0.0816], ["Ge", 0.5041, 0.4955, 0.0846], ["Ge", 0.7472, 0.7497, 0.0819], ["Ge", 0.3794, 0.1236, 0.0419], ["Ge", 0.3681, 0.6096, 0.0415], ["Ge", 0.8709, 0.1176, 0.0358], ["Ge", 0.869, 0.6106, 0.04], ["Si", 0.124, 0.3753, 0.0362], ["Si", 0.1283, 0.8782, 0.0553], ["Si", 0.6446, 0.3958, 0.0418], ["Si", 0.6243, 0.8748, 0.0361], ["Si", 0.2434, 0.9873, 0.0114], ["Si", 0.2784, 0.4629, 0.9948], ["Si", 0.7875, 0.9536, 0.994], ["Si", 0.7317, 0.5689, 0.9831], ["Ge", 0.9905, 0.2561, 0.9902], ["Ge", 0.0072, 0.7623, 0.0114], ["Ge", 0.504, 0.2733, 0.0049], ["Ge", 0.4867, 0.7387, 0.9978], ["O", 0.3203, 0.0531, 0.5307], ["O", 0.7381, 0.9029, 0.5974], ["Ta", 0.6672, 0.4102, 0.5702], ["O", 0.3395, 0.1109, 0.9467], ["O", 0.7005, 0.6267, 0.7187], ["O", 0.3779, 0.8012, 0.7405], ["O", 0.0557, 0.0698, 0.7375], ["O", 0.2671, 0.607, 0.7875], ["O", 0.1455, 0.011, 0.8176], ["Ta", 0.4119, 0.2184, 0.9079], ["O", 0.4075, 0.7191, 0.9496], ["O", 0.7141, 0.4822, 0.4657], ["O", 0.3357, 0.0311, 0.7596], ["Ba", 0.2618, 0.8182, 0.8294], ["O", 0.4644, 0.3055, 0.669], ["O", 0.9654, 0.4856, 0.4708], ["Ta", 0.1747, 0.0951, 0.9255], ["O", 0.72, 0.7295, 0.4762], ["Ta", 0.7237, 0.1125, 0.7996], ["O", 0.3836, 0.5694, 0.7091], ["O", 0.6764, 0.5636, 0.6116], ["Ta", 0.6324, 0.5972, 0.5008], ["O", 0.196, 0.3962, 0.5782], ["O", 0.6996, 0.2493, 0.687], ["O", 0.1081, 0.741, 0.9684], ["O", 0.7249, 0.3042, 0.5321], ["O", 0.7374, 0.7027, 0.8085], ["O", 0.2455, 0.8608, 0.4674], ["O", 0.5034, 0.5843, 0.4643], ["Ta", 0.0358, 0.4286, 0.5811], ["O", 0.1449, 0.4689, 0.739], ["O", 0.1786, 0.2551, 0.7903], ["O", 0.7439, 0.318, 0.6172], ["O", 0.0354, 0.4392, 0.8052], ["Ta", 0.7205, 0.3083, 0.9307], ["O", 0.9416, 0.3349, 0.7184], ["O", 0.5335, 0.3135, 0.5904], ["Ta", 0.7192, 0.3782, 0.8199], ["O", 0.889, 0.8476, 0.741], ["O", 0.2457, 0.5069, 0.9489], ["Ba", 0.0085, 0.3368, 0.8748], ["O", 0.77, 0.5288, 0.5371], ["O", 0.5454, 0.4792, 0.5368], ["O", 0.228, 0.4557, 0.8532], ["Ta", 0.2782, 0.6691, 0.7341], ["O", 0.6871, 0.4606, 0.9542], ["O", 0.7628, 0.9792, 0.9458], ["O", 0.0856, 0.2356, 0.9463], ["O", 0.8864, 0.8774, 0.4462], ["O", 0.8947, 0.8407, 0.8908], ["O", 0.9577, 0.3563, 0.5379], ["Ta", 0.7574, 0.6188, 0.6632], ["Ta", 0.8596, 0.3021, 0.6681], ["Ta", 0.8525, 0.0115, 0.8962], ["Ta", 0.6447, 0.9257, 0.6416], ["O", 0.7667, 0.9569, 0.6802], ["Ta", 0.5763, 0.6628, 0.8373], ["O", 0.1337, 0.7859, 0.7505], ["O", 0.3725, 0.3854, 0.7768], ["O", 0.5175, 0.9752, 0.6945], ["Ba", 0.9361, 0.7943, 0.556], ["O", 0.5074, 0.1542, 0.872], ["O", 0.2407, 0.1894, 0.4748], ["Ba", 0.5537, 0.4207, 0.7328], ["O", 0.3736, 0.3739, 0.4476], ["O", 0.2198, 0.925, 0.9098], ["O", 0.0706, 0.0502, 0.457], ["Ba", 0.3568, 0.3048, 0.5308], ["O", 0.8157, 0.0777, 0.7553], ["O", 0.6327, 0.8386, 0.7478], ["O", 0.0107, 0.0599, 0.8986], ["O", 0.4994, 0.8551, 0.6087], ["Ba", 0.2839, 0.4601, 0.6512], ["Ta", 0.2269, 0.4281, 0.7913], ["Ta", 0.3186, 0.5246, 0.8941], ["O", 0.9138, 0.1403, 0.6705], ["O", 0.3805, 0.362, 0.9877], ["Ta", 0.1827, 0.095, 0.774], ["O", 0.2355, 0.6842, 0.8952], ["O", 0.7961, 0.4643, 0.6761], ["O", 0.0186, 0.9021, 0.6808], ["O", 0.8103, 0.4498, 0.7789], ["O", 0.9384, 0.6258, 0.7399], ["Ta", 0.8387, 0.399, 0.4958], ["O", 0.584, 0.0828, 0.6249], ["O", 0.8986, 0.6982, 0.6621], ["O", 0.6278, 0.2651, 0.7924], ["O", 0.6686, 0.6976, 0.8848], ["O", 0.7931, 0.173, 0.9055], ["O", 0.1605, 0.6637, 0.6867], ["O", 0.8316, 0.2731, 0.4584], ["O", 0.2465, 0.1988, 0.8855], ["Ta", 0.03, 0.753, 0.7082], ["O", 0.0134, 0.5881, 0.5797], ["Ta", 0.4843, 0.9394, 0.7461], ["O", 0.4882, 0.9366, 0.4666], ["Ta", 0.9116, 0.0121, 0.7081], ["O", 0.5662, 0.2419, 0.9511], ["O", 0.9827, 0.3626, 0.6315], ["Ta", 0.248, 0.7875, 0.9417], ["O", 0.6342, 0.7453, 0.6537], ["O", 0.4173, 0.3886, 0.9022], ["O", 0.1422, 0.0414, 0.9811], ["O", 0.9017, 0.8666, 0.9916], ["O", 0.5827, 0.7124, 0.545], ["Ba", 0.534, 0.9675, 0.5379], ["Ta", 0.7599, 0.7438, 0.7552], ["O", 0.7212, 0.3843, 0.8791], ["Ta", 0.5433, 0.6939, 0.6013], ["O", 0.8258, 0.643, 0.9528], ["Ta", 0.831, 0.6866, 0.8982], ["O", 0.8669, 0.3228, 0.9612], ["O", 0.5807, 0.0379, 0.7828], ["O", 0.8274, 0.2427, 0.8237], ["O", 0.9083, 0.5689, 0.8732], ["O", 0.777, 0.0128, 0.8438], ["O", 0.4954, 0.7839, 0.8142], ["O", 0.4146, 0.6052, 0.6094], ["O", 0.6177, 0.6513, 0.989], ["O", 0.315, 0.882, 0.9878], ["Ta", 0.1976, 0.0022, 0.4965], ["O", 0.5998, 0.5073, 0.8131], ["Ta", 0.9725, 0.4638, 0.7544], ["Ta", 0.5901, 0.2419, 0.6415], ["O", 0.6259, 0.1312, 0.4448], ["O", 0.125, 0.6479, 0.4456], ["O", 0.4425, 0.6059, 0.868], ["O", 0.0928, 0.9404, 0.5326]]}, "structure_after_r2scan": {"lattice_angstrom": [[11.229, 0.0, 0.0], [0.0, 11.229, 0.0], [0.0, 0.0, 32.929]], "sites_fractional": [["Ge", 0.9895, 0.9867, 0.4192], ["Ge", 0.2719, 0.2682, 0.4291], ["Ge", 0.0278, 0.5427, 0.4268], ["Ge", 0.2213, 0.7641, 0.4247], ["Ge", 0.5289, 0.0191, 0.4262], ["Ge", 0.7287, 0.2315, 0.4222], ["Ge", 0.4697, 0.4919, 0.4244], ["Ge", 0.7777, 0.7843, 0.4273], ["Ge", 0.377, 0.1252, 0.3855], ["Ge", 0.3619, 0.6356, 0.3847], ["Ge", 0.8684, 0.1242, 0.3806], ["Ge", 0.872, 0.6297, 0.3846], ["Si", 0.1316, 0.3856, 0.3882], ["Si", 0.1197, 0.8804, 0.3761], ["Si", 0.6227, 0.3844, 0.386], ["Si", 0.635, 0.8861, 0.3831], ["Si", 0.2529, 0.0039, 0.3408], ["Si", 0.2478, 0.5019, 0.3417], ["Si", 0.7515, 0.9994, 0.3385], ["Si", 0.7485, 0.5003, 0.3426], ["Ge", 0.0048, 0.2574, 0.3435], ["Ge", 0.9973, 0.7481, 0.339], ["Ge", 0.5029, 0.254, 0.3423], ["Ge", 0.504, 0.7541, 0.3432], ["Ge", 0.1264, 0.1236, 0.2984], ["Ge", 0.3736, 0.3764, 0.2984], ["Ge", 0.1264, 0.6236, 0.2984], ["Ge", 0.3736, 0.8764, 0.2984], ["Ge", 0.6264, 0.1236, 0.2984], ["Ge", 0.8736, 0.3764, 0.2984], ["Ge", 0.6264, 0.6236, 0.2984], ["Ge", 0.8736, 0.8764, 0.2984], ["Ge", 0.0014, 0.9986, 0.2548], ["Ge", 0.2486, 0.2514, 0.2548], ["Ge", 0.0014, 0.4986, 0.2548], ["Ge", 0.2486, 0.7514, 0.2548], ["Ge", 0.5014, 0.9986, 0.2548], ["Ge", 0.7486, 0.2514, 0.2548], ["Ge", 0.5014, 0.4986, 0.2548], ["Ge", 0.7486, 0.7514, 0.2548], ["Ge", 0.3736, 0.1236, 0.2122], ["Ge", 0.3736, 0.6236, 0.2122], ["Ge", 0.8736, 0.1236, 0.2122], ["Ge", 0.8736, 0.6236, 0.2122], ["Si", 0.1264, 0.3764, 0.2122], ["Si", 0.1264, 0.8764, 0.2122], ["Si", 0.6264, 0.3764, 0.2122], ["Si", 0.6264, 0.8764, 0.2122], ["Si", 0.2486, 0.9986, 0.1705], ["Si", 0.2486, 0.4986, 0.1705], ["Si", 0.7486, 0.9986, 0.1705], ["Si", 0.7486, 0.4986, 0.1705], ["Ge", 0.0014, 0.2514, 0.1705], ["Ge", 0.0014, 0.7514, 0.1705], ["Ge", 0.5014, 0.2514, 0.1705], ["Ge", 0.5014, 0.7514, 0.1705], ["Ge", 0.1264, 0.1236, 0.1279], ["Ge", 0.3736, 0.3764, 0.1279], ["Ge", 0.1264, 0.6236, 0.1279], ["Ge", 0.3736, 0.8764, 0.1279], ["Ge", 0.6264, 0.1236, 0.1279], ["Ge", 0.8736, 0.3764, 0.1279], ["Ge", 0.6264, 0.6236, 0.1279], ["Ge", 0.8736, 0.8764, 0.1279], ["Ge", 0.9932, 0.0069, 0.0865], ["Ge", 0.2483, 0.2525, 0.0829], ["Ge", 0.999, 0.4971, 0.0813], ["Ge", 0.2585, 0.7396, 0.0869], ["Ge", 0.5075, 0.9976, 0.0835], ["Ge", 0.7497, 0.2475, 0.0831], ["Ge", 0.5035, 0.4948, 0.0858], ["Ge", 0.7463, 0.7498, 0.0807], ["Ge", 0.3823, 0.1253, 0.0426], ["Ge", 0.3754, 0.6114, 0.0406], ["Ge", 0.8719, 0.1178, 0.0359], ["Ge", 0.8667, 0.6149, 0.0356], ["Si", 0.1262, 0.3779, 0.0371], ["Si", 0.1306, 0.8774, 0.0566], ["Si", 0.6475, 0.3964, 0.0453], ["Si", 0.6248, 0.8793, 0.0352], ["Si", 0.2487, 0.9861, 0.0143], ["Si", 0.2802, 0.4661, 0.9962], ["Si", 0.7884, 0.9564, 0.9941], ["Si", 0.7496, 0.6011, 0.9739], ["Ge", 0.9918, 0.2597, 0.9937], ["Ge", 0.0092, 0.7682, 0.0122], ["Ge", 0.505, 0.2805, 0.0089], ["Ge", 0.4948, 0.7409, 0.9964], ["O", 0.3375, 0.0613, 0.5286], ["O", 0.7285, 0.9478, 0.6014], ["Ta", 0.6713, 0.4344, 0.5739], ["O", 0.3461, 0.1216, 0.9499], ["O", 0.7138, 0.6655, 0.7241], ["O", 0.3893, 0.8233, 0.7421], ["O", 0.0611, 0.0979, 0.7411], ["O", 0.278, 0.6333, 0.7906], ["O", 0.1398, 0.0459, 0.8225], ["Ta", 0.4184, 0.2339, 0.9119], ["O", 0.4086, 0.7186, 0.949], ["O", 0.7091, 0.4867, 0.4694], ["O", 0.3387, 0.0488, 0.767], ["Ba", 0.2547, 0.8459, 0.8324], ["O", 0.4693, 0.3348, 0.6747], ["O", 0.9585, 0.5043, 0.4735], ["Ta", 0.183, 0.1026, 0.93], ["O", 0.7299, 0.7366, 0.4769], ["Ta", 0.7277, 0.1553, 0.8026], ["O", 0.3912, 0.5912, 0.7124], ["O", 0.6864, 0.5897, 0.615], ["Ta", 0.6326, 0.6107, 0.5019], ["O", 0.2018, 0.3977, 0.582], ["O", 0.7043, 0.2705, 0.6904], ["O", 0.1099, 0.7467, 0.969], ["O", 0.7246, 0.3219, 0.537], ["O", 0.746, 0.7446, 0.8184], ["O", 0.2566, 0.8629, 0.4653], ["O", 0.5064, 0.5946, 0.4649], ["Ta", 0.0436, 0.4404, 0.581], ["O", 0.1548, 0.5004, 0.7414], ["O", 0.1841, 0.282, 0.7941], ["O", 0.7442, 0.3435, 0.621], ["O", 0.0434, 0.4675, 0.8077], ["Ta", 0.7259, 0.3209, 0.9359], ["O", 0.9521, 0.372, 0.7189], ["O", 0.5337, 0.3428, 0.5954], ["Ta", 0.7442, 0.4255, 0.8274], ["O", 0.8957, 0.8824, 0.7473], ["O", 0.2468, 0.514, 0.9504], ["Ba", 0.0372, 0.3094, 0.8688], ["O", 0.7732, 0.5448, 0.5391], ["O", 0.5481, 0.4987, 0.5397], ["O", 0.2346, 0.4704, 0.8551], ["Ta", 0.2873, 0.6933, 0.7363], ["O", 0.6959, 0.4773, 0.9573], ["O", 0.7657, 0.9837, 0.9456], ["O", 0.0884, 0.2383, 0.9496], ["O", 0.8978, 0.8777, 0.4469], ["O", 0.8878, 0.8537, 0.8832], ["O", 0.9608, 0.3657, 0.5392], ["Ta", 0.7654, 0.647, 0.6681], ["Ta", 0.8613, 0.3331, 0.6712], ["Ta", 0.856, 0.0266, 0.8973], ["Ta", 0.641, 0.955, 0.6462], ["O", 0.7698, 0.9876, 0.6842], ["Ta", 0.568, 0.6944, 0.8389], ["O", 0.1451, 0.8165, 0.7552], ["O", 0.3807, 0.4085, 0.7793], ["O", 0.5235, 0.9971, 0.7019], ["Ba", 0.9757, 0.7661, 0.5223], ["O", 0.5094, 0.1647, 0.8763], ["O", 0.244, 0.2002, 0.4761], ["Ba", 0.5695, 0.4468, 0.738], ["O", 0.3788, 0.3804, 0.4492], ["O", 0.2246, 0.934, 0.9125], ["O", 0.0892, 0.055, 0.4521], ["Ba", 0.365, 0.3075, 0.5323], ["O", 0.8203, 0.1195, 0.7579], ["O", 0.646, 0.8696, 0.7561], ["O", 0.0163, 0.0647, 0.9011], ["O", 0.5036, 0.8759, 0.6127], ["Ba", 0.2946, 0.4822, 0.6524], ["Ta", 0.2362, 0.4564, 0.7929], ["Ta", 0.3226, 0.5393, 0.8965], ["O", 0.92, 0.1727, 0.6742], ["O", 0.3805, 0.3633, 0.9879], ["Ta", 0.1863, 0.1207, 0.778], ["O", 0.2317, 0.6943, 0.8957], ["O", 0.7822, 0.4885, 0.6826], ["O", 0.02, 0.9318, 0.6862], ["O", 0.8173, 0.4822, 0.7777], ["O", 0.9503, 0.6634, 0.7487], ["Ta", 0.8372, 0.4063, 0.4979], ["O", 0.5704, 0.1097, 0.6314], ["O", 0.913, 0.7122, 0.6695], ["O", 0.6426, 0.3096, 0.8003], ["O", 0.6501, 0.7274, 0.8888], ["O", 0.8068, 0.1875, 0.9111], ["O", 0.1679, 0.6963, 0.6904], ["O", 0.8289, 0.2789, 0.4616], ["O", 0.252, 0.2111, 0.8898], ["Ta", 0.0389, 0.7851, 0.7132], ["O", 0.0369, 0.5987, 0.5734], ["Ta", 0.4916, 0.9625, 0.7534], ["O", 0.494, 0.9394, 0.4685], ["Ta", 0.9115, 0.0449, 0.7117], ["O", 0.5714, 0.253, 0.955], ["O", 0.976, 0.3975, 0.6327], ["Ta", 0.2498, 0.7931, 0.9431], ["O", 0.6473, 0.7729, 0.6562], ["O", 0.4234, 0.405, 0.9044], ["O", 0.1485, 0.0444, 0.9843], ["O", 0.9011, 0.8679, 0.9912], ["O", 0.5892, 0.7313, 0.5469], ["Ba", 0.5513, 0.98, 0.5383], ["Ta", 0.7735, 0.7752, 0.7629], ["O", 0.709, 0.3891, 0.8844], ["Ta", 0.5542, 0.7175, 0.6037], ["O", 0.8379, 0.6533, 0.9376], ["Ta", 0.814, 0.7031, 0.8839], ["O", 0.8699, 0.335, 0.9681], ["O", 0.5874, 0.076, 0.7864], ["O", 0.8434, 0.2847, 0.8265], ["O", 0.8472, 0.56, 0.8565], ["O", 0.7829, 0.0515, 0.8452], ["O", 0.4933, 0.8202, 0.8152], ["O", 0.4266, 0.6292, 0.6136], ["O", 0.6383, 0.6883, 0.9791], ["O", 0.3203, 0.8818, 0.9895], ["Ta", 0.2161, 0.0109, 0.4928], ["O", 0.6123, 0.5467, 0.8144], ["Ta", 0.9789, 0.4962, 0.7575], ["Ta", 0.5906, 0.2684, 0.6459], ["O", 0.6228, 0.1386, 0.447], ["O", 0.1152, 0.6631, 0.4487], ["O", 0.4381, 0.6279, 0.8671], ["O", 0.1099, 0.9502, 0.5278]]}, "definitions": "The barrier for holes is the channel's valence edge less the insulator's, and that for electrons is the insulator's conduction edge less the channel's. By our own rule, the glass's valence edge passes over one filled level for every 20 anions, which in oxides usually puts it 0.2 to 0.7 eV under the highest, and with nitrogen can put it further. Its conduction edge passes over up to as many empty levels that are spread over fewer than ten atoms.", "run_times": ["r²SCAN and HSE06 on the channel's crystal in our DFT code (8 atoms): 227 s on 16 vCPUs (AMD EPYC).", "melt, quench and vibrations of the glass with PET-MAD, 6 runs (96 atoms): 2,279 to 2,693 s each on 4 vCPUs (AMD EPYC).", "r²SCAN relaxation of the glass in our DFT code, 6 runs (96 atoms): 522 to 779 s each on 16 vCPUs (AMD EPYC, Intel Xeon).", "levels of the glass in our DFT code, once with HSE06 and twice with dielectric-dependent PBE0, 6 runs (96 atoms): 203 to 395 s each on 16 vCPUs (AMD EPYC).", "melt and quench of the insulator on the channel with PET-MAD, 10 runs (216 atoms): 884 to 1,114 s each on 16 vCPUs (AMD EPYC, Intel Xeon).", "r²SCAN relaxation of the stack in our DFT code, 10 runs (216 atoms): 244 to 670 s each on 16 vCPUs (AMD EPYC, Intel Xeon)."]}